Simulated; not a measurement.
{"formula": "P2S5", "space_group": "C2/c", "property": "spin–orbit splittings at the band edges", "method": {"name": "r²SCAN with spin–orbit coupling", "program": "dft", "known_error": "In our tests on 11 semiconductors with no atom heavier than tellurium, r²SCAN's split-off energies were typically 5% under the measured ones (in Carrier and Wei, arXiv:cond-mat/0403409), while its gaps are usually too narrow, and its spin splittings have had only one test against measurement (Sakano et al., arXiv:1205.3005)."}, "notes": ["The bands, and so the gap, were made self-consistent with spin–orbit coupling, with no atom moved.", "The crystal has an inversion, which with time reversal keeps every level twofold, so no band's spins are split.", "Coordinates of k are in the reciprocal axes of the conventional cell.", "The remaining notes are on the crystal's structure and ground state.", "The gap in r²SCAN+rVV10 is typically 20 to 30% too narrow, by our tests."], "caution": "The crystal's structure or ground state is in some doubt; see the notes after the results.", "values": {"r²SCAN_gap_without_the_coupling_eV": 1.83, "r²SCAN_gap_with_the_coupling_eV": 1.83, "valence_top_at": "near k = (0.08, 0, 0.25)", "conduction_bottom_at": "near k = (0.35, 0.23, 0.17)", "valence_spin_splitting_meV": 0, "valence_spin_splitting_coefficient_α_eV_Å": 0, "conduction_spin_splitting_meV": 0, "conduction_spin_splitting_coefficient_α_eV_Å": 0}, "structure": {"cell": {"a": 12.121, "b": 6.321, "c": 9.35, "beta": 116.41}, "sites": [["P", "8f", 0.1393, 0.1227, 0.4202], ["S", "4e", 0, 0.3206, 0.25], ["S", "8f", 0.1015, 0.1636, 0.9461], ["S", "8f", 0.2023, 0.3279, 0.6206]], "relaxed_in": "r²SCAN+rVV10", "starting_structure": "a calculated one from the Open Quantum Materials Database"}, "ground_state": {"method": "r²SCAN+rVV10", "program": "dft", "energy_above_hull_meV_per_atom": 39, "magnetic_order": "none"}, "notes_on_the_results": {"notes": ["Without the coupling, neither edge is a threefold level that lies clear of the other bands, so no split-off energy is given.", "The remaining notes are on the crystal's structure and ground state.", "The crystal's relaxation moved far from the starting structure.", "The crystal lies 39 meV per atom above another structure of this formula, one from the Materials Project in space group P-1, made of separate P₄S₁₀ molecules."]}, "run_times": {"this_property": ["r²SCAN single point, 2 runs (14 atoms): 7 s (30 k-points) and 12 s (120 k-points) on 4 vCPUs (AMD EPYC).", "r²SCAN single point with band energies (14 atoms, 30 k-points, bands at 79 k-points): 8 s on 16 vCPUs (AMD EPYC).", "r²SCAN single point with band energies, 2 runs (14 atoms, 30 k-points): 8 s (bands at 15 k-points) and 13 s (bands at 38 k-points) on 4 vCPUs (AMD EPYC).", "r²SCAN+SOC single point with band energies (14 atoms, 30 k-points, with a search for the band edges over many further k-points): 47 s on 16 vCPUs (Intel Xeon).", "Together these used 17 vCPU-minutes."]}}